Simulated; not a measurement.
{"formula": "BaNiRuO6", "space_group": "C2", "property": "band gap", "method": {"name": "HSE06, without phonons or spin–orbit coupling", "program": "dft", "known_error": "In our tests on 44 magnetic insulators of 3d metals, HSE06 missed the measured gap, mostly an edge of absorption, by 0.7 eV on average, and was usually too wide."}, "notes": ["Whether the gap is direct is judged in the zone of the magnetic cell, which is twice as large as the crystal's primitive cell and folds its bands.", "An atomic sphere holds only a third to three quarters of a 4d or 5d ion's spin.", "The remaining notes are on the crystal's structure and ground state.", "r²SCAN+U can choose the wrong magnetic order, or give one to a crystal that really has none."], "caution": "Some of these results are doubtful; see the notes after them.", "values": {"band_gap_eV": 1.29, "gap_type": "indirect, but nearly direct", "least_direct_gap_eV": 1.32, "sizes_of_the_largest_moments_within_atomic_spheres_μB": {"Ni": 0.89, "Ru": 0.52}}, "structure": {"cell": {"a": 5.057, "b": 9.005, "c": 5.593, "beta": 91.35}, "sites": [["Ba", "2a", 0, 0, 0], ["Ni", "2b", 0, 0.3343, 0.5], ["Ru", "2b", 0, 0.6676, 0.5], ["O", "4c", 0.099, 0.5127, 0.3059], ["O", "4c", 0.201, 0.8077, 0.3139], ["O", "4c", 0.2096, 0.207, 0.3013]], "relaxed_in": "r²SCAN+U (U = 2.4 eV on Ni)", "starting_structure": "a calculated one from the Alexandria database"}, "ground_state": {"method": "r²SCAN+U", "program": "dft", "energy_above_hull_meV_per_atom": 85, "band_gap_eV": 0.38, "magnetic_order": "antiferromagnetic"}, "notes_on_the_results": {"notes": ["HSE06 can hold up moments and open a false gap in a compound of a 4d or 5d metal that is really a metal, as many ruthenates and molybdates are.", "The remaining notes are on the crystal's structure and ground state.", "The ground state leaves out spin–orbit coupling, which is strong on Ru, and can change or remove the moments, and with them the order and any gap."]}, "run_times": {"this_property": ["HSE06 single point with band energies (18 atoms, 36 k-points, bands at 5 k-points, spin-polarised): 1.9 min on 16 vCPUs (Intel Xeon)."]}}